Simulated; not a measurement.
{"material": "amorphous Mg₀.₅Y₀.₅O₀.₉₁N₀.₂₃ on monolayer WS₂", "family": "amorphous insulators on monolayer channels", "design": {"channel": "WS2", "host": "Y", "guest": "Mg", "share": 0.5, "nitrogen": 0.2}, "what": "one cell of amorphous Mg₀.₅Y₀.₅O₀.₉₁N₀.₂₃", "formula": "Mg26Y26N12O47", "method": "Quenched from the melt with the learned potential PET-MAD, which also gave the vibrations, and relaxed with its cell in r²SCAN (our DFT code). The gap with vibrations is from one snapshot, so its difference from the gap at rest is noisy. A gap is at Γ. It passes over one filled level for every 20 anions, and up to as many empty ones that are spread over fewer than ten atoms. The optical permittivity is from r²SCAN in VASP.", "check_against_measurements": {"summary": "This method failed its check, against 20 barriers for holes by photoemission on MoS₂ and WS₂ of one or more layers. A change of insulator was 1.31 eV off (root mean square), where 0.5 was allowed and predicting no change gives 1.28. The values were 1.0 eV off, and the worst, one each of TiO₂ and ZnO, 2.5 eV. Three changes of channel on silica were 0.95 eV off, against 0.57. Six conduction edges by internal photoemission were from 0.4 eV too low to 1.4 eV too high. These figures are from before hydrogen was tethered to the anions in the melt. The channel's gap, which the barrier for electrons subtracts, is unchecked, as are the density, the permittivity and the bonds.", "properties": {}}, "caveats": ["By our own rule, a cell is partly crystallised if its cations' strongest Bragg peak is over half a perfect crystal's. Glassy ones have 0.15 to 0.4 of it, and some lie between.", "The hybrid's gaps of these glasses can miss those of real films by about 2 eV either way. Silica's is 9.9 eV against a measured 8.9 (Afanas'ev and Stesmans, 2000)."], "quench_ps": 13.8, "partly_crystallised": false, "density_g_cm3": 4.243, "optical_permittivity_zz": 4.065, "gap_ev": {"r2scan": 2.758, "hse06": 3.475, "dielectric_dependent_pbe0": 4.163, "dielectric_dependent_pbe0_with_vibrations": 4.077}, "cations": {"Mg": {"anions_around": 4.308, "median_bond_angstrom": 2.04}, "Y": {"anions_around": 6.0, "median_bond_angstrom": 2.315}}, "largest_force_left_ev_angstrom": 0.037, "structure_from_learned_potential": {"lattice_angstrom": [[11.507, 0.0, 0.0], [0.0, 11.507, 0.0], [0.0, 0.0, 11.507]], "sites_fractional": [["O", 0.3087, 0.299, 0.8522], ["Mg", 0.0024, 0.4905, 0.6543], ["O", 0.2291, 0.0321, 0.8097], ["N", 0.5693, 0.3816, 0.893], ["Mg", 0.0425, 0.7569, 0.7404], ["O", 0.9397, 0.4114, 0.7921], ["Mg", 0.3149, 0.1021, 0.4508], ["O", 0.4853, 0.1077, 0.8402], ["O", 0.42, 0.6271, 0.7008], ["Mg", 0.1771, 0.3824, 0.9244], ["O", 0.8529, 0.4582, 0.57], ["Y", 0.3131, 0.2924, 0.2541], ["O", 0.1478, 0.1915, 0.2354], ["Y", 0.8161, 0.9758, 0.7192], ["O", 0.857, 0.8803, 0.3007], ["O", 0.8449, 0.341, 0.0036], ["O", 0.6531, 0.0726, 0.6204], ["Y", 0.917, 0.2276, 0.849], ["Mg", 0.5173, 0.9791, 0.6859], ["O", 0.7411, 0.4444, 0.2365], ["Y", 0.0522, 0.0613, 0.5845], ["Mg", 0.5164, 0.3491, 0.518], ["Mg", 0.3129, 0.4971, 0.0766], ["Y", 0.1367, 0.6805, 0.0539], ["Y", 0.9814, 0.3106, 0.1349], ["Y", 0.6504, 0.0173, 0.9742], ["N", 0.3036, 0.9513, 0.3314], ["O", 0.6407, 0.3229, 0.6389], ["Mg", 0.218, 0.6703, 0.5602], ["Mg", 0.9154, 0.032, 0.0681], ["O", 0.7822, 0.9262, 0.0718], ["O", 0.2728, 0.8084, 0.9816], ["Y", 0.4046, 0.5593, 0.3014], ["N", 0.5161, 0.9145, 0.0757], ["O", 0.2731, 0.425, 0.3761], ["Y", 0.7387, 0.4708, 0.7332], ["O", 0.1433, 0.5088, 0.5569], ["Y", 0.4056, 0.4639, 0.796], ["O", 0.3573, 0.7045, 0.4419], ["Mg", 0.5935, 0.2279, 0.7736], ["O", 0.2079, 0.7627, 0.7059], ["Mg", 0.4363, 0.7517, 0.0733], ["Mg", 0.7555, 0.2104, 0.5876], ["N", 0.459, 0.2079, 0.3692], ["O", 0.3456, 0.116, 0.0865], ["Y", 0.4354, 0.2697, 0.0005], ["N", 0.6232, 0.9821, 0.3446], ["Y", 0.6841, 0.8298, 0.2147], ["Mg", 0.6707, 0.8718, 0.4786], ["O", 0.7291, 0.1688, 0.8603], ["O", 0.3876, 0.3536, 0.6297], ["O", 0.5389, 0.8339, 0.5814], ["O", 0.8847, 0.1517, 0.1817], ["Mg", 0.081, 0.2254, 0.389], ["Y", 0.3719, 0.9726, 0.9482], ["O", 0.6013, 0.188, 0.0956], ["O", 0.0088, 0.7664, 0.9192], ["N", 0.7526, 0.671, 0.1239], ["O", 0.5588, 0.4816, 0.4119], ["O", 0.5261, 0.6623, 0.1949], ["N", 0.1829, 0.2033, 0.5399], ["O", 0.9132, 0.598, 0.3498], ["Y", 0.8351, 0.4025, 0.3999], ["Mg", 0.8684, 0.5646, 0.186], ["Y", 0.3142, 0.1765, 0.7054], ["O", 0.9004, 0.1507, 0.6571], ["Mg", 0.1843, 0.1717, 0.0597], ["Mg", 0.2448, 0.3743, 0.5372], ["Mg", 0.6934, 0.2829, 0.9832], ["N", 0.3746, 0.02, 0.5901], ["O", 0.4306, 0.8663, 0.7972], ["O", 0.0037, 0.365, 0.3292], ["Y", 0.574, 0.736, 0.7839], ["O", 0.7034, 0.8734, 0.842], ["O", 0.0651, 0.255, 0.9679], ["Mg", 0.4056, 0.8785, 0.4706], ["Y", 0.1266, 0.9931, 0.2527], ["Mg", 0.6587, 0.5907, 0.2898], ["Y", 0.8208, 0.0586, 0.332], ["O", 0.1126, 0.7177, 0.4264], ["N", 0.4617, 0.4087, 0.1604], ["O", 0.0917, 0.0241, 0.0672], ["Y", 0.82, 0.7602, 0.9657], ["N", 0.2501, 0.5475, 0.9166], ["O", 0.0932, 0.8093, 0.206], ["O", 0.9191, 0.0365, 0.897], ["O", 0.0073, 0.067, 0.4028], ["O", 0.0116, 0.9239, 0.7106], ["O", 0.9976, 0.5177, 0.0861], ["Mg", 0.293, 0.9077, 0.7006], ["Mg", 0.5761, 0.104, 0.4623], ["Mg", 0.905, 0.4893, 0.9404], ["Y", 0.6144, 0.5453, 0.0336], ["N", 0.2475, 0.612, 0.2049], ["O", 0.7625, 0.5823, 0.8986], ["O", 0.9475, 0.645, 0.6797], ["O", 0.7376, 0.2299, 0.416], ["N", 0.6749, 0.6267, 0.6558], ["O", 0.8139, 0.8665, 0.5676], ["Mg", 0.9764, 0.7663, 0.3241], ["Mg", 0.2365, 0.769, 0.3127], ["O", 0.6709, 0.7142, 0.4035], ["Y", 0.4618, 0.0281, 0.228], ["Mg", 0.3128, 0.7014, 0.8365], ["Y", 0.5988, 0.3054, 0.2547], ["Y", 0.5301, 0.6435, 0.5358], ["Y", 0.8277, 0.6756, 0.544], ["Y", 0.0831, 0.945, 0.8949], ["Y", 0.1106, 0.5368, 0.3564], ["O", 0.493, 0.6518, 0.9398], ["O", 0.2497, 0.3376, 0.0776]]}, "structure_after_r2scan": {"lattice_angstrom": [[11.638, -0.276, 0.126], [-0.276, 11.417, 0.002], [0.126, 0.002, 11.389]], "sites_fractional": [["O", 0.3059, 0.3008, 0.8481], ["Mg", 0.0034, 0.4759, 0.6608], ["O", 0.1919, 0.0415, 0.7681], ["N", 0.5747, 0.3828, 0.8849], ["Mg", 0.0302, 0.7423, 0.7369], ["O", 0.0126, 0.413, 0.8196], ["Mg", 0.3199, 0.1036, 0.448], ["O", 0.4771, 0.1083, 0.8449], ["O", 0.4102, 0.6346, 0.699], ["Mg", 0.1659, 0.3872, 0.9134], ["O", 0.856, 0.3912, 0.6081], ["Y", 0.3171, 0.2897, 0.2478], ["O", 0.1461, 0.1935, 0.2379], ["Y", 0.8098, 0.9864, 0.7252], ["O", 0.8675, 0.8763, 0.2986], ["O", 0.8476, 0.3409, 0.0025], ["O", 0.6513, 0.0812, 0.6317], ["Y", 0.9273, 0.2302, 0.8527], ["Mg", 0.5107, 0.9852, 0.6884], ["O", 0.748, 0.4391, 0.2496], ["Y", 0.0592, 0.0535, 0.5996], ["Mg", 0.5102, 0.3504, 0.5119], ["Mg", 0.3222, 0.5039, 0.063], ["Y", 0.1424, 0.6834, 0.0466], ["Y", 0.9745, 0.3067, 0.1438], ["Y", 0.6513, 0.0156, 0.9791], ["N", 0.3046, 0.9538, 0.3305], ["O", 0.6268, 0.3222, 0.6308], ["Mg", 0.2169, 0.6711, 0.5504], ["Mg", 0.9154, 0.0277, 0.0749], ["O", 0.7765, 0.9223, 0.0716], ["O", 0.232, 0.8295, 0.9439], ["Y", 0.4085, 0.5626, 0.2955], ["N", 0.5045, 0.9119, 0.073], ["O", 0.2648, 0.4317, 0.3594], ["Y", 0.7246, 0.4742, 0.7377], ["O", 0.137, 0.5058, 0.5496], ["Y", 0.4036, 0.4698, 0.7935], ["O", 0.3601, 0.7048, 0.4387], ["Mg", 0.5936, 0.2175, 0.765], ["O", 0.1946, 0.7657, 0.6905], ["Mg", 0.4457, 0.7379, 0.0895], ["Mg", 0.7685, 0.227, 0.6017], ["N", 0.4641, 0.2131, 0.3685], ["O", 0.3419, 0.1177, 0.0913], ["Y", 0.4354, 0.2682, 0.991], ["N", 0.6219, 0.9824, 0.3468], ["Y", 0.6919, 0.8246, 0.2216], ["Mg", 0.6585, 0.8787, 0.4835], ["O", 0.7318, 0.17, 0.8506], ["O", 0.3812, 0.3729, 0.6201], ["O", 0.5325, 0.835, 0.5874], ["O", 0.8841, 0.1429, 0.1942], ["Mg", 0.0805, 0.2211, 0.3946], ["Y", 0.3676, 0.9695, 0.9561], ["O", 0.6008, 0.1861, 0.0892], ["O", 0.9995, 0.7493, 0.9165], ["N", 0.7633, 0.6671, 0.1272], ["O", 0.5555, 0.488, 0.4109], ["O", 0.5465, 0.6646, 0.2044], ["N", 0.1904, 0.2047, 0.5337], ["O", 0.9073, 0.5954, 0.3658], ["Y", 0.8325, 0.4015, 0.4196], ["Mg", 0.8699, 0.5606, 0.1932], ["Y", 0.3107, 0.1848, 0.6946], ["O", 0.9121, 0.1486, 0.6619], ["Mg", 0.1814, 0.174, 0.0627], ["Mg", 0.2434, 0.3796, 0.5279], ["Mg", 0.6948, 0.2845, 0.9726], ["N", 0.3791, 0.0257, 0.588], ["O", 0.4159, 0.8684, 0.7966], ["O", 0.9949, 0.3583, 0.3445], ["Y", 0.5598, 0.7452, 0.7828], ["O", 0.6946, 0.875, 0.8437], ["O", 0.0614, 0.2506, 0.9839], ["Mg", 0.4065, 0.8827, 0.4717], ["Y", 0.1274, 0.9913, 0.2538], ["Mg", 0.6643, 0.5859, 0.2994], ["Y", 0.8307, 0.0509, 0.3539], ["O", 0.1187, 0.7132, 0.4157], ["N", 0.473, 0.4109, 0.1538], ["O", 0.0897, 0.0189, 0.0675], ["Y", 0.816, 0.7558, 0.9618], ["N", 0.2531, 0.5529, 0.9093], ["O", 0.1002, 0.8027, 0.2016], ["O", 0.9161, 0.0386, 0.9016], ["O", 0.0153, 0.0571, 0.4122], ["O", 0.9872, 0.9057, 0.7134], ["O", 0.0068, 0.5157, 0.1055], ["Mg", 0.2849, 0.9141, 0.6971], ["Mg", 0.5882, 0.1173, 0.4654], ["Mg", 0.9229, 0.4928, 0.9454], ["Y", 0.6194, 0.54, 0.0361], ["N", 0.2932, 0.6468, 0.1717], ["O", 0.7782, 0.5686, 0.9015], ["O", 0.9346, 0.6268, 0.6654], ["O", 0.7424, 0.2237, 0.4246], ["N", 0.6683, 0.6298, 0.6582], ["O", 0.805, 0.8905, 0.5582], ["Mg", 0.9816, 0.7613, 0.32], ["Mg", 0.2461, 0.7722, 0.3014], ["O", 0.6745, 0.7179, 0.4108], ["Y", 0.4662, 0.0275, 0.2301], ["Mg", 0.2946, 0.7074, 0.8186], ["Y", 0.6029, 0.3033, 0.2483], ["Y", 0.5242, 0.643, 0.5362], ["Y", 0.8199, 0.7022, 0.5456], ["Y", 0.0762, 0.9383, 0.8904], ["Y", 0.1016, 0.5305, 0.3596], ["O", 0.5076, 0.6505, 0.9466], ["O", 0.2579, 0.3422, 0.0738]]}, "run_times": ["r²SCAN and HSE06 on the channel in our DFT code, 2 runs (3 to 12 atoms): 22 to 28 s each on 16 vCPUs (AMD EPYC, Intel Xeon).", "melt, quench and vibrations of the glass with PET-MAD, 6 runs (111 atoms): 2,197 to 2,276 s each on 4 vCPUs (AMD EPYC).", "r²SCAN relaxation of the glass in our DFT code, 6 runs (111 atoms): 124 to 615 s each on 16 vCPUs (AMD EPYC, Intel Xeon).", "levels of the glass in our DFT code, once with HSE06 and twice with dielectric-dependent PBE0, 6 runs (111 atoms): 266 to 409 s each on 16 vCPUs (AMD EPYC).", "melt and quench of the film with PET-MAD, 16 runs (136 atoms): 1,553 to 2,861 s each on 4 vCPUs (AMD EPYC).", "relaxation of the sheet on the film with PET-MAD and D3, 16 runs (172 atoms): 192 to 574 s each on 4 vCPUs (AMD EPYC, Intel Xeon).", "r²SCAN+rVV10 relaxation of the stack in our DFT code, 16 runs (172 atoms): 74 to 234 s each on 16 vCPUs (AMD EPYC)."]}